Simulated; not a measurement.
{"subject": "A step of wet etching: the Si–Si bond of Si(OH)F–Si on an edge of a ten-atom cage cut from silicon and capped with H, as on a (100) face, attacked in water by H₂SO₅, as an oxidant, with 3 further water molecules", "context": "The cluster is a free molecule that stands for one site of silicon, with no lattice to hold it. The etchant is met in sulfuric acid with H₂O₂. Clusters and etchants are crossed systematically, so this needn't be a workable etch, and one step's rate isn't a film's etch rate.", "cluster_smiles": "O[Si:1]1(F)[SiH]2[SiH2][SiH]3[SiH2][SiH]([SiH2]2)[SiH2][SiH:2]1[SiH2]3", "etchant_smiles": "[OH:3][O:4]S(O)(=O)=O", "numbered_atoms": "1 is the centre, 2 leaves it, and 3 or an atom like it attacks, and parts from 4. Protons on N, O, S and halogens are free to move, so the names are of the starting forms.", "total_charge": 0, "method": {"search": "A learned potential (OrbMol-v2), with a correction for the solvent that we fitted to DFT, searched at random for the complexes, intermediates and saddles, with protons passing directly or by way of the other molecules. It kept only paths on which the named etchant breaks the named bond, though a water may bind the centre too, and which leave the cluster's other bonds whole. So an attack by another of the molecules, on another bond or on a capping group may be faster. Most of that search ran on a quicker network that we taught to copy the potential, which then refined the lowest. All structures are closed shells, so no path by way of radicals, or of the solid's own electrons and holes, was searched.", "structures_and_vibrations": "B3LYP-D4 in PySCF, in a C-PCM continuum of water with SMD's radii (but at least 2 Å for metals), then converged the lowest candidates, followed each saddle downhill to both its ends by relaxations in short steps, and gave the vibrations, by differences of its forces. Its basis is def2-SVP on H to F, and def2-TZVP on heavier atoms without the main groups' f functions, with diffuse functions on N, chalcogens and halogens. Every structure, vibration and energy here is from DFT or beyond. ", "energies": "Final energies are single points by PySCF, in the def2-TZVPD basis with density fitting, in SMD's continuum of water at 25 °C, with SMD18's radii for Br and I and at least 2 Å for each metal. Elements past Kr have def2's scalar-relativistic core potentials, and there is no other relativity, no spin–orbit coupling and no counterpoise correction. The second continuum is C-PCM, with 1.2 times the van der Waals radii (1.32 Å for H, and at least 2.4 Å for metals) and no surface tensions. The values in a vacuum are on the same structures. There most ions with two or more negative charges don't bind their last electrons, which only the basis holds in. CCSD(T) is a composite estimate of its basis limit in a vacuum, with ωB97M-V's solvation energy added: Hartree–Fock in quadruple zeta, MP2's correlation extrapolated from triple and quadruple zeta (both by PySCF), and Psi4's DLPNO-CCSD(T) less its local MP2 in triple zeta, with its normal cut-offs, but for a tight one on pairs and looser ones on triples. The bases are jun-cc-pV(n+d)Z for H, B to F and Al to Cl, cc-pwCVnZ for the d block, and aug-cc-pwCVnZ less its highest diffuse shell for the heavier p block, with core potentials from Cu on. The d block's outer cores and the heavier p block's d shells are correlated, and other cores are frozen. On 14 small reactions of ours, the local approximation was 0.014 eV (0.6% of their mean size) from canonical CCSD(T) on average, and at most 0.04 eV (3%), and bound every complex a little too weakly.", "charges_and_bond_orders": "Charges, Wiberg's bond orders (both in intrinsic atomic orbitals) and frontier levels are ωB97M-V's in SMD. Atoms are numbered by their lines in that point's own structure, and angles are in degrees.", "free_energies": "A free energy adds to each method's energy the zero-point and thermal terms of a rigid rotor and harmonic oscillator, with Grimme's free-rotor entropy for soft modes, at 1 mol/L. Each state is the lowest arrangement that was found for it, with no symmetry number or entropy of conformers, so values are for one bond. Changes of conformer and of hydrogen bonds, the moves of protons away from an intermediate's centre or within the reactants' and products' complexes, and a metal's uptake of water are all taken to be fast.", "barriers_and_rates": "The barrier is the largest rise in free energy along the path, from the separate reactants, their complex, or any intermediate that is reached before that rise's top. B3LYP-D4, with estimated thermal terms, judges which minima off the path are so reached. But where such a minimum seemed deep enough to raise the barrier, and its way in lay within about 30 kJ/mol of that top, ωB97M-V at 25 °C settles it for all methods. Every method's barrier is along the path that is lowest by ωB97M-V, which needn't be its own lowest. Rates are Eyring's, with no tunnelling or recrossing. The continuum is that of pure water at 25 °C at every temperature, which is a rough stand-in for a hot or concentrated bath, and its own entropy is counted in the energy. Bringing molecules together costs a gas's entropy here, so a barrier from the separate reactants probably grows too fast with temperature, by roughly 15 kJ/mol in 100 K, and these rates give no reliable activation energy."}, "known_errors": "These calculations missed their check against measurements, in every method. On 31 measured rates of molecules in water, ωB97M-V's barriers are 13 kJ/mol (17%) off on average, which is over a hundredfold in rate. It orders 49 of 53 clearly different pairs of molecules' rates rightly, but its differences are about as far off as the measured ones are large. Against 19 etch rates of Si, Ge and their compounds, each taken as one site's barrier, it's 27 kJ/mol (30%) off, and orders only 16 of 21 clear pairs rightly, so it doesn't predict selectivities. Its 22 activation energies are 30 kJ/mol (51%) too low on average. No molecule tested an oxidation, fluoride's attack on Si, or any bond of Si or Ge but Si–O, and nothing tested HfO₂, ZrO₂, a low-k film or any III–V compound but AlN. For Si–Si and Si–H bonds, ωB97M-V's barriers are 4 kJ/mol (5%) off on average against five etch rates of silicon, in baths with no oxidant. In our oxidations by peroxides, ωB97M-V is on average 14 kJ/mol (about 12% of the barrier) above CCSD(T) at 100 highest saddles whose O–O is over 1.7 Å, by up to 49, but on average level with it at 292 shorter ones. So a barrier with a long O–O is probably too high, and its choice between two mechanisms with unlike O–O lengths is unreliable. The products' complex is the lowest oxidised form that was found, which may lie further steps beyond the last saddle. In our own tests, three new searches in place of the one, with an earlier and less thorough way of following them up, moved 102 barriers by 4 kJ/mol (6%) on average, 13 of them by over 10, and by at most 26. Converging and vibrating the structures again in a triple-zeta basis on every atom moved 21 smaller cases' barriers by 1.2 kJ/mol (1.4%) on average, and by at most 4. The forces leave out the grid's response. Adding it, on a finer grid, moved 34 structures' free energies by 0.3 kJ/mol on average (0.4% of a typical barrier), and by at most 3.", "separate_reactants": {"about": "The zero of every level is the cluster alone at 1 mol/L, and the etchant together with its waters at 1 mol/L, each in the continuum. That leaves out the coming together of HSO₅⁻ and H₃O⁺ from a dilute bath, whose free energy is +20 kJ/mol by ωB97M-V at 1 mol/L, from three waters round each.", "cluster": {"centre": "Si2", "centre's_charge": 1.17, "centre's_neighbours": [{"atoms": "Si2–Si11", "group": "SiH(Si)(Si), which leaves", "length_ang": 2.345, "bond_order": 0.93, "charge": -0.03}, {"atoms": "Si2–O1", "group": "OH", "length_ang": 1.651, "bond_order": 0.8, "charge": -0.89, "hydrogen_bonds_accepted": 0, "angle_from_the_leaving_atom": 107}, {"atoms": "Si2–F3", "group": "F", "length_ang": 1.641, "bond_order": 0.6, "charge": -0.59, "hydrogen_bonds_accepted": 0, "angle_from_the_leaving_atom": 108}, {"atoms": "Si2–Si4", "group": "SiH(Si)(Si)", "length_ang": 2.351, "bond_order": 0.92, "charge": -0.05, "angle_from_the_leaving_atom": 113}], "highest_filled_eV": -9.118, "lowest_empty_eV": 0.292}, "etchant_with_its_waters": {"molecules": "HSO₅⁻ + H₃O⁺ + 2 H₂O", "highest_filled_eV": -10.793}}, "mechanism": "oxidation in several steps", "lowest_path_found": [{"point": "the reactants' complex", "molecules": "Si₁₀H₁₅OF + HSO₅⁻ + H₃O⁺ + 2 H₂O", "free_energy_at_25_C_kJ_per_mol": {"ωB97M-V": 17.3, "PBE0-D3(BJ)": 11.1, "r²SCAN-D4": 14.3, "LC-ωPBE-D3(BJ)": 14.0, "ωB97M-V in C-PCM": 21.1}, "energy_without_thermal_terms_by_ωB97M-V_kJ_per_mol": -41.7, "centre": "Si2", "centre's_charge": 1.16, "centre's_neighbours": [{"atoms": "Si2–Si11", "group": "SiH(Si)(Si), which leaves", "length_ang": 2.345, "bond_order": 0.94, "charge": -0.03}, {"atoms": "Si2–O1", "group": "OH", "length_ang": 1.65, "bond_order": 0.77, "charge": -0.86, "hydrogen_bonds_accepted": 1, "angle_from_the_leaving_atom": 108}, {"atoms": "Si2–F3", "group": "F", "length_ang": 1.641, "bond_order": 0.6, "charge": -0.59, "hydrogen_bonds_accepted": 0, "angle_from_the_leaving_atom": 108}, {"atoms": "Si2–Si4", "group": "SiH(Si)(Si)", "length_ang": 2.352, "bond_order": 0.92, "charge": -0.04, "angle_from_the_leaving_atom": 113}]}, {"point": "saddle 1", "what": "Between the two ends of its descents, Si2–O13 forms and H37 moves from O13 to O21.", "unstable_mode_per_cm": "561i", "that_mode_mostly_changes": ["O21–H37", "O13–H37"], "free_energy_at_25_C_kJ_per_mol": {"ωB97M-V": 61.0, "PBE0-D3(BJ)": 65.3, "r²SCAN-D4": 54.7, "LC-ωPBE-D3(BJ)": 60.8, "ωB97M-V in C-PCM": 71.0}, "energy_without_thermal_terms_by_ωB97M-V_kJ_per_mol": 2.9, "centre": "Si2", "centre's_charge": 1.15, "centre's_neighbours": [{"atoms": "Si2–Si11", "group": "SiH(Si)(Si), which leaves", "length_ang": 2.365, "bond_order": 0.89, "charge": -0.03}, {"atoms": "Si2–O1", "group": "OH", "length_ang": 1.703, "bond_order": 0.68, "charge": -0.82, "hydrogen_bonds_accepted": 1, "angle_from_the_leaving_atom": 124}, {"atoms": "Si2–F3", "group": "F", "length_ang": 1.711, "bond_order": 0.49, "charge": -0.63, "hydrogen_bonds_accepted": 0, "angle_from_the_leaving_atom": 95}, {"atoms": "Si2–Si4", "group": "SiH(Si)(Si)", "length_ang": 2.354, "bond_order": 0.91, "charge": -0.01, "angle_from_the_leaving_atom": 114}, {"atoms": "Si2–O13", "group": "OH(O)", "length_ang": 2.028, "bond_order": 0.33, "charge": -0.42, "hydrogen_bonds_accepted": 0, "angle_from_the_leaving_atom": 85}], "other_changing_bonds": [{"atoms": "O13–H37", "length_ang": 1.203, "bond_order": 0.43}, {"atoms": "O21–H37", "length_ang": 1.22, "bond_order": 0.4}]}, {"point": "intermediate 1", "what": "an adduct", "molecules": "Si₁₀H₁₅SO₆F²⁻ + 2 H₃O⁺ + H₂O", "free_energy_at_25_C_kJ_per_mol": {"ωB97M-V": 56.6, "PBE0-D3(BJ)": 59.8, "r²SCAN-D4": 49.7, "LC-ωPBE-D3(BJ)": 61.5, "ωB97M-V in C-PCM": 77.8}, "energy_without_thermal_terms_by_ωB97M-V_kJ_per_mol": -11.8, "centre": "Si2", "centre's_charge": 1.19, "centre's_neighbours": [{"atoms": "Si2–Si11", "group": "SiH(Si)(Si), which leaves", "length_ang": 2.377, "bond_order": 0.84, "charge": -0.02}, {"atoms": "Si2–O1", "group": "OH", "length_ang": 1.723, "bond_order": 0.64, "charge": -0.81, "hydrogen_bonds_accepted": 1, "angle_from_the_leaving_atom": 126}, {"atoms": "Si2–F3", "group": "F", "length_ang": 1.743, "bond_order": 0.45, "charge": -0.65, "hydrogen_bonds_accepted": 0, "angle_from_the_leaving_atom": 92}, {"atoms": "Si2–Si4", "group": "SiH(Si)(Si)", "length_ang": 2.356, "bond_order": 0.89, "charge": -0.03, "angle_from_the_leaving_atom": 114}, {"atoms": "Si2–O13", "group": "O(O)", "length_ang": 1.811, "bond_order": 0.5, "charge": -0.55, "hydrogen_bonds_accepted": 0, "angle_from_the_leaving_atom": 82}], "imaginary_modes_counted_as_real_per_cm": ["29i"]}, {"point": "saddle 2", "what": "Between the two ends of its descents, Si11–O13 forms, Si2–Si11 breaks, O13–O14 breaks and H43 moves from O21 to O16.", "unstable_mode_per_cm": "391i", "that_mode_mostly_changes": ["O13–O14", "Si11–O13"], "free_energy_at_25_C_kJ_per_mol": {"ωB97M-V": 70.2, "PBE0-D3(BJ)": 65.6, "r²SCAN-D4": 41.9, "LC-ωPBE-D3(BJ)": 83.9, "ωB97M-V in C-PCM": 91.5}, "energy_without_thermal_terms_by_ωB97M-V_kJ_per_mol": 3.0, "centre": "Si2", "centre's_charge": 1.24, "centre's_neighbours": [{"atoms": "Si2–Si11", "group": "SiH(Si)(Si), which leaves", "length_ang": 2.418, "bond_order": 0.74, "charge": 0.0}, {"atoms": "Si2–O1", "group": "OH", "length_ang": 1.718, "bond_order": 0.65, "charge": -0.82, "hydrogen_bonds_accepted": 1, "angle_from_the_leaving_atom": 128}, {"atoms": "Si2–F3", "group": "F", "length_ang": 1.725, "bond_order": 0.47, "charge": -0.64, "hydrogen_bonds_accepted": 0, "angle_from_the_leaving_atom": 91}, {"atoms": "Si2–Si4", "group": "SiH(Si)(Si)", "length_ang": 2.351, "bond_order": 0.89, "charge": -0.04, "angle_from_the_leaving_atom": 113}, {"atoms": "Si2–O13", "group": "O(O)", "length_ang": 1.759, "bond_order": 0.56, "charge": -0.55, "hydrogen_bonds_accepted": 0, "angle_from_the_leaving_atom": 75}], "other_changing_bonds": [{"atoms": "Si11–O13", "length_ang": 2.592, "bond_order": 0.12}, {"atoms": "O13–O14", "length_ang": 1.61, "bond_order": 0.78}, {"atoms": "O16–H43", "length_ang": 1.512, "bond_order": 0.19}, {"atoms": "O21–H43", "length_ang": 1.034, "bond_order": 0.63}]}, {"point": "the products' complex", "molecules": "Si₁₀H₁₅O₂F + HSO₄⁻ + H₃O⁺ + 2 H₂O", "free_energy_at_25_C_kJ_per_mol": {"ωB97M-V": -511.0, "PBE0-D3(BJ)": -490.0, "r²SCAN-D4": -496.4, "LC-ωPBE-D3(BJ)": -507.0, "ωB97M-V in C-PCM": -509.7}, "energy_without_thermal_terms_by_ωB97M-V_kJ_per_mol": -572.5, "centre": "Si2", "centre's_charge": 1.6, "centre's_neighbours": [{"atoms": "Si2–Si11", "group": "SiH(O)(Si)(Si), which leaves", "length_ang": 3.188, "bond_order": 0, "charge": 0.7}, {"atoms": "Si2–O1", "group": "OH", "length_ang": 1.639, "bond_order": 0.75, "charge": -0.87, "hydrogen_bonds_accepted": 1}, {"atoms": "Si2–F3", "group": "F", "length_ang": 1.626, "bond_order": 0.61, "charge": -0.59, "hydrogen_bonds_accepted": 0}, {"atoms": "Si2–Si4", "group": "SiH(Si)(Si)", "length_ang": 2.33, "bond_order": 0.9, "charge": -0.07}, {"atoms": "Si2–O13", "group": "O(Si)", "length_ang": 1.615, "bond_order": 0.77, "charge": -1.0, "hydrogen_bonds_accepted": 0}]}], "barrier": {"at_25_C_kJ_per_mol": {"ωB97M-V": 70.2, "PBE0-D3(BJ)": 65.6, "r²SCAN-D4": 54.7, "LC-ωPBE-D3(BJ)": 83.9, "ωB97M-V in C-PCM": 91.5}, "range_over_the_methods_kJ_per_mol": 36.8, "that_range_as_percent_of_ωB97M-V's_barrier": 52, "by_ωB97M-V_it_runs": "from the separate reactants to saddle 2", "its_parts_by_ωB97M-V_kJ_per_mol": {"energy_in_a_vacuum": 52.5, "the_continuum": -49.5, "zero_point_energy": 5.3, "thermal_enthalpy": -2.6, "minus_T_times_entropy": 64.4}, "the_same_rise_by_the_structures'_B3LYP-D4_kJ_per_mol": 61.4}, "rates": [{"celsius": 25, "barrier_by_ωB97M-V_kJ_per_mol": 70.2, "log10_of_the_rate_per_second_with_1_mol_per_L_of_etchant_with_its_parts_together": {"ωB97M-V": 0.5, "PBE0-D3(BJ)": 1.3, "r²SCAN-D4": 3.2, "LC-ωPBE-D3(BJ)": -1.9, "ωB97M-V in C-PCM": -3.2}}, {"celsius": 80, "barrier_by_ωB97M-V_kJ_per_mol": 82.3, "log10_of_the_rate_per_second_with_1_mol_per_L_of_etchant_with_its_parts_together": {"ωB97M-V": 0.7, "PBE0-D3(BJ)": 1.4, "r²SCAN-D4": 3.1, "LC-ωPBE-D3(BJ)": -1.3, "ωB97M-V in C-PCM": -2.5}}, {"celsius": 130, "barrier_by_ωB97M-V_kJ_per_mol": 93.2, "log10_of_the_rate_per_second_with_1_mol_per_L_of_etchant_with_its_parts_together": {"ωB97M-V": 0.8, "PBE0-D3(BJ)": 1.4, "r²SCAN-D4": 3.0, "LC-ωPBE-D3(BJ)": -0.9, "ωB97M-V in C-PCM": -1.9}}], "net_reaction": {"about": "That bond's reaction with the neutral reagent, between separate molecules in the continuum with no explicit water, each at 1 mol/L but for water, which is pure. The path's own products may differ from these, as by taking up water. Against eight measured equilibria, ωB97M-V's net reactions are 28 kJ/mol (109%) too favourable for the four in which HF replaces a borate's OH, and 6 (47%) off on average for the rest.", "smiles": "O=S(=O)(O)OO + O[Si]1(F)[SiH]2[SiH2][SiH]3[SiH2][SiH]([SiH2]2)[SiH2][SiH]1[SiH2]3 >> O=S(=O)(O)O + O[Si]1(F)O[SiH]2[SiH2][SiH]3[SiH2][SiH]([SiH2]2)[SiH2][SiH]1[SiH2]3", "free_energy_at_25_C_kJ_per_mol": {"ωB97M-V": -539.1, "PBE0-D3(BJ)": -513.9, "r²SCAN-D4": -522.8, "LC-ωPBE-D3(BJ)": -531.5, "CCSD(T)": -543.9, "ωB97M-V in C-PCM": -540.3}, "energy_without_thermal_terms_by_ωB97M-V_kJ_per_mol": -543.9}, "other_saddles_or_held_points": {"about": "These are the structures' own B3LYP-D4 energies, with no thermal terms, above the reactants' complex. None is on the paths above.", "list": [{"between": ["intermediate 1", "an adduct"], "is_a_saddle": true, "energy_kJ_per_mol": 48.7, "changing_bonds_ang": ["O–H 1.21", "O–H 1.21"]}, {"between": ["the products' complex", "a side reaction's product"], "is_a_saddle": true, "energy_kJ_per_mol": 58.8, "changing_bonds_ang": ["O–Si 1.94", "O–H 1.03", "Si–Si 2.44", "Si–O 2.52", "O–O 1.61", "O–H 1.51", "O–H 1.52", "O–H 1.04"]}, {"between": ["the reactants' complex", "an adduct"], "is_a_saddle": true, "energy_kJ_per_mol": 69.9, "changing_bonds_ang": ["Si–O 2.00", "O–H 1.16", "O–H 1.27"]}, {"between": ["the reactants' complex", "the products' complex"], "is_a_saddle": true, "energy_kJ_per_mol": 87.1, "changing_bonds_ang": ["Si–Si 2.44", "Si–O 2.11", "Si–O 2.67", "O–O 1.69", "O–H 1.99"]}]}, "starts_in_the_search": 8722, "series": ["A bond on an edge of a ten-atom cage cut from silicon and capped with H, as on a (100) face, in which what changes is the centre's groups", "Si(OH)F–Si on an edge of a ten-atom cage cut from silicon and capped with H, as on a (100) face with each etchant"], "structures_ang": {"the separate cluster": ["O 1.305 3.374 -0.833", "Si 0.378 2.084 -1.282", "F -0.307 2.451 -2.728", "Si 1.627 0.115 -1.586", "Si 2.592 -0.420 0.487", "Si 0.909 -0.690 2.102", "Si -0.546 -2.404 1.425", "Si -1.532 -1.852 -0.633", "Si 0.149 -1.584 -2.251", "Si -2.754 0.138 -0.391", "Si -1.330 1.868 0.309", "Si -0.308 1.303 2.346", "H 2.168 3.522 -1.252", "H 2.679 0.344 -2.618", "H 3.526 0.664 0.897", "H 3.372 -1.682 0.364", "H 1.534 -1.048 3.409", "H 0.208 -3.681 1.294", "H -1.606 -2.597 2.453", "H -2.453 -2.946 -1.059", "H -0.456 -1.234 -3.565", "H 0.896 -2.862 -2.410", "H -3.392 0.508 -1.685", "H -3.831 -0.058 0.618", "H -2.070 3.157 0.424", "H -1.351 1.124 3.393", "H 0.595 2.406 2.774"], "the reactants' complex": ["O 1.395 -1.281 -0.418", "Si 1.654 0.338 -0.227", "F 3.170 0.630 -0.785", "Si 0.211 1.689 -1.501", "Si -1.982 1.584 -0.668", "Si -1.997 2.101 1.621", "Si -1.221 4.299 1.898", "Si 0.962 4.475 1.054", "Si 0.989 3.890 -1.223", "Si 2.342 3.045 2.305", "Si 1.606 0.828 2.066", "Si -0.616 0.606 2.790", "O -1.277 -4.617 -2.037", "O -0.966 -4.132 -3.350", "S -0.576 -2.513 -3.312", "O -0.576 -2.230 -4.727", "O 0.741 -2.453 -2.681", "O -1.615 -1.864 -2.531", "O -2.093 -2.501 0.165", "O 0.963 -5.170 -0.621", "O 0.225 -3.159 0.917", "H 1.154 -1.664 -1.307", "H 0.266 1.280 -2.934", "H -2.809 2.580 -1.403", "H -2.574 0.240 -0.886", "H -3.392 1.987 2.138", "H -1.229 4.667 3.341", "H -2.125 5.238 1.177", "H 1.448 5.877 1.203", "H 2.373 4.010 -1.759", "H 0.118 4.831 -1.980", "H 3.755 3.148 1.846", "H 2.291 3.439 3.740", "H 2.501 -0.119 2.792", "H -0.689 0.890 4.250", "H -1.077 -0.791 2.567", "H -0.394 -4.879 -1.657", "H -0.758 -2.930 0.642", "H -2.350 -1.683 0.621", "H -1.976 -2.250 -0.779", "H 0.508 -3.977 0.396", "H 1.027 -6.061 -0.239", "H 0.766 -2.398 0.529", "H 1.826 -4.998 -1.032"], "saddle 1": ["O 0.805 -1.572 2.031", "Si -0.146 -0.339 1.341", "F -0.647 0.201 2.886", "Si -2.316 -0.774 0.539", "Si -2.517 -0.415 -1.770", "Si -1.702 1.716 -2.326", "Si -3.062 3.295 -1.242", "Si -2.927 2.983 1.082", "Si -3.690 0.817 1.586", "Si -0.691 3.338 1.710", "Si 0.706 1.762 0.669", "Si 0.518 2.076 -1.650", "O 0.631 -1.011 -0.408", "O 0.148 -2.364 -0.643", "S 0.887 -3.125 -1.925", "O 1.034 -2.143 -2.973", "O 2.167 -3.577 -1.368", "O -0.065 -4.187 -2.150", "O 2.484 -3.300 1.236", "O 4.626 -1.824 1.105", "O 2.987 -0.550 -0.618", "H 1.770 -2.611 1.534", "H -2.781 -2.146 0.898", "H -1.847 -1.467 -2.576", "H -3.964 -0.438 -2.132", "H -1.804 1.916 -3.802", "H -2.624 4.675 -1.593", "H -4.473 3.141 -1.696", "H -3.794 3.990 1.763", "H -5.094 0.705 1.093", "H -3.725 0.617 3.061", "H -0.310 4.715 1.284", "H -0.545 3.276 3.191", "H 2.113 1.968 1.120", "H 0.868 3.487 -1.985", "H 1.447 1.200 -2.410", "H 1.825 -0.904 -0.504", "H 0.735 -1.619 2.998", "H 2.337 -3.483 0.257", "H 3.369 -2.814 1.285", "H 4.894 -1.317 1.890", "H 5.438 -2.224 0.753", "H 3.307 -0.659 -1.528", "H 3.626 -1.016 -0.013"], "intermediate 1": ["O 0.190 -2.022 2.125", "Si -0.413 -0.613 1.337", "F -0.760 0.071 2.902", "Si -2.657 -0.527 0.626", "Si -2.743 -0.190 -1.695", "Si -1.457 1.682 -2.299", "Si -2.451 3.546 -1.268", "Si -2.401 3.284 1.067", "Si -3.633 1.360 1.622", "Si -0.149 3.149 1.730", "Si 0.864 1.292 0.713", "Si 0.786 1.641 -1.601", "O 0.242 -1.239 -0.231", "O -0.345 -2.564 -0.596", "S 0.511 -3.201 -1.810", "O 1.889 -3.359 -1.262", "O -0.162 -4.465 -1.992", "O 0.493 -2.283 -2.924", "O 2.262 -3.172 1.376", "O 4.058 -1.224 1.115", "O 3.645 -1.503 -1.404", "H 1.375 -2.699 1.718", "H -3.455 -1.738 0.990", "H -2.322 -1.393 -2.459", "H -4.144 0.115 -2.111", "H -1.514 1.868 -3.780", "H -1.729 4.793 -1.652", "H -3.862 3.689 -1.729", "H -3.031 4.480 1.703", "H -5.030 1.566 1.139", "H -3.702 1.214 3.103", "H 0.524 4.414 1.313", "H -0.052 3.072 3.214", "H 2.285 1.195 1.172", "H 1.377 2.964 -1.960", "H 1.570 0.612 -2.341", "H 3.276 -0.690 -1.802", "H 0.070 -2.024 3.088", "H 2.114 -3.369 0.406", "H 2.982 -2.474 1.392", "H 3.760 -0.374 1.485", "H 4.975 -1.345 1.417", "H 2.914 -2.226 -1.419", "H 3.854 -1.311 -0.418"], "saddle 2": ["O 0.094 -2.085 2.118", "Si -0.453 -0.649 1.351", "F -0.690 0.086 2.893", "Si -2.698 -0.513 0.665", "Si -2.792 -0.210 -1.661", "Si -1.519 1.652 -2.322", "Si -2.473 3.532 -1.283", "Si -2.358 3.291 1.052", "Si -3.618 1.403 1.659", "Si -0.095 3.102 1.658", "Si 0.870 1.233 0.607", "Si 0.744 1.622 -1.694", "O 0.242 -1.154 -0.184", "O -0.321 -2.583 -0.668", "S 0.581 -3.130 -1.853", "O 1.953 -3.272 -1.269", "O -0.021 -4.418 -2.128", "O 0.583 -2.179 -2.942", "O 2.216 -3.183 1.363", "O 4.060 -1.271 1.230", "O 3.680 -1.410 -1.315", "H 1.324 -2.742 1.706", "H -3.510 -1.706 1.053", "H -2.379 -1.429 -2.404", "H -4.199 0.086 -2.067", "H -1.625 1.817 -3.803", "H -1.753 4.769 -1.700", "H -3.896 3.680 -1.702", "H -2.938 4.507 1.697", "H -5.023 1.626 1.208", "H -3.651 1.270 3.142", "H 0.599 4.348 1.214", "H 0.044 3.028 3.138", "H 2.290 1.103 1.052", "H 1.308 2.961 -2.037", "H 1.525 0.615 -2.463", "H 3.318 -0.579 -1.679", "H -0.038 -2.112 3.078", "H 2.094 -3.335 0.377", "H 2.935 -2.487 1.431", "H 3.799 -0.425 1.635", "H 4.964 -1.452 1.539", "H 2.946 -2.136 -1.372", "H 3.877 -1.269 -0.321"], "the products' complex": ["O 2.268 0.655 -1.170", "Si 1.134 -0.491 -1.464", "F 1.696 -1.370 -2.712", "Si -0.978 0.303 -2.046", "Si -2.049 -1.460 -3.169", "Si -2.535 -3.239 -1.714", "Si -3.964 -2.403 -0.050", "Si -2.824 -0.797 1.229", "Si -2.192 0.990 -0.158", "Si -1.045 -1.897 2.296", "Si 0.483 -2.723 0.717", "Si -0.633 -4.212 -0.727", "O 1.122 -1.486 -0.193", "O 3.485 0.924 1.131", "S 2.485 0.828 2.367", "O 3.004 1.827 3.300", "O 1.158 1.188 1.831", "O 2.538 -0.526 2.876", "O 1.735 3.231 -1.693", "O 2.820 4.437 2.319", "O 0.980 3.559 0.796", "H 2.106 1.598 -1.447", "H -0.781 1.455 -2.972", "H -3.333 -0.964 -3.736", "H -1.190 -1.912 -4.297", "H -3.245 -4.290 -2.501", "H -5.165 -1.797 -0.691", "H -4.423 -3.508 0.838", "H -3.745 -0.252 2.270", "H -3.441 1.631 -0.658", "H -1.427 2.014 0.598", "H -0.411 -1.034 3.324", "H -1.621 -3.090 2.982", "H 1.622 -3.410 1.379", "H -1.081 -5.389 0.068", "H 0.298 -4.692 -1.787", "H 1.032 3.371 -2.351", "H 3.019 0.748 0.256", "H 2.481 3.783 -1.984", "H 0.963 2.610 1.163", "H 3.639 4.694 1.865", "H 3.019 3.574 2.753", "H 1.728 4.028 1.336", "H 1.266 3.494 -0.172"]}, "run_times": ["search by a learned potential (OrbMol-v2) plus a model of solvation (44 atoms): 1,445 s on 32 vCPUs (Intel Xeon).", "convergence of saddles, with the descents to their ends, by B3LYP-D4 in C-PCM water, in PySCF, 6 runs (44 atoms): 3,325 to 10,188 s each on 32 vCPUs (AMD EPYC, Intel Xeon).", "relaxation of the lowest candidates by B3LYP-D4 in C-PCM water, in PySCF, 3 runs (44 atoms): 2,609 to 2,831 s each on 32 vCPUs (AMD EPYC).", "vibrations by B3LYP-D4 in C-PCM water, in PySCF, 22 runs (27 to 44 atoms): 934 to 3,161 s each on 32 vCPUs (AMD EPYC, Intel Xeon).", "def2-TZVPD single points in PySCF, in four functionals in SMD water, and in ωB97M-V also in C-PCM and a vacuum, 7 runs (44 atoms): 2,077 to 3,208 s each on 16 vCPUs (AMD EPYC, Intel Xeon).", "search by a learned potential (OrbMol-v2) plus a model of solvation, 3 runs (17 to 28 atoms): 46 to 750 s each on 16 vCPUs (AMD EPYC, Intel Xeon).", "relaxation of the lowest candidates by B3LYP-D4 in C-PCM water, in PySCF, 2 runs (27 to 28 atoms): 264 to 697 s each on 16 vCPUs (AMD EPYC).", "relaxation of the lowest candidates by B3LYP-D4 in C-PCM water, in PySCF (17 atoms): 199 s on 8 vCPUs (AMD EPYC).", "vibrations by B3LYP-D4 in C-PCM water, in PySCF (17 atoms): 281 s on 16 vCPUs (AMD EPYC).", "search by a learned potential (OrbMol-v2) plus a model of solvation, 2 runs (7 to 8 atoms): 141 to 193 s each on 4 vCPUs (AMD EPYC).", "relaxation of the lowest candidates by B3LYP-D4 in C-PCM water, in PySCF, 2 runs (7 to 8 atoms): 51 to 68 s each on 4 vCPUs (AMD EPYC).", "vibrations by B3LYP-D4 in C-PCM water, in PySCF, 2 runs (7 to 8 atoms): 86 to 151 s each on 4 vCPUs (AMD EPYC).", "def2-TZVPD single points in PySCF, in four functionals in SMD water, and in ωB97M-V also in C-PCM and a vacuum, 2 runs (27 to 28 atoms): 542 to 687 s each on 8 vCPUs (AMD EPYC, Intel Xeon).", "def2-TZVPD single points in PySCF, in four functionals in SMD water, and in ωB97M-V also in C-PCM and a vacuum, 3 runs (7 to 17 atoms): 83 to 347 s each on 4 vCPUs (AMD EPYC)."]}